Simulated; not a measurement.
{"formula": "La7Ir4Pd", "space_group": "Cm", "property": "plasma frequency and Fermi velocity", "method": {"name": "r²SCAN", "program": "The DFT code and BoltzTraP2 26.3.1", "known_error": "In our tests on 28 metals, its plasma frequencies missed the measured ones by 13% in the median and were mostly too high, most of all in the magnets Fe and FeSn, at 1.7 and 2.6 times the measured."}, "notes": ["BoltzTraP2 interpolated the bands from 1334 irreducible k-points. The sums over the Fermi surface are at 300 K, without spin–orbit coupling. The plasma frequency is Drude's, unscreened. All electrons are taken to have one mean free path λ, which isn't calculated. Correlations that make electrons heavier are left out."], "values": {"plasma_frequency_eV": 2.46, "rms_fermi_velocity_1e5_m_per_s": 3.24, "resistivity_times_mean_free_path_1e-16_ohm_m2": 28.9, "lowest_plasma_frequency_eV": 2.29, "highest_plasma_frequency_eV": 2.68, "resistivity_times_mean_free_path_along_best_axis_1e-16_ohm_m2": 24.1, "resistivity_times_mean_free_path_along_worst_axis_1e-16_ohm_m2": 34.2}, "structure": {"cell": {"a": 13.873, "b": 4.094, "c": 12.374, "beta": 104.58}, "sites": [["La", "2a", 0, 0, 0], ["La", "2a", 0.0851, 0, 0.3038], ["La", "2a", 0.2203, 0, 0.8452], ["La", "2a", 0.3906, 0, 0.4018], ["La", "2a", 0.4806, 0, 0.709], ["La", "2a", 0.6928, 0, 0.5648], ["La", "2a", 0.7837, 0, 0.1385], ["Ir", "2a", 0.051, 0, 0.5631], ["Ir", "2a", 0.4382, 0, 0.1739], ["Ir", "2a", 0.6175, 0, 0.928], ["Ir", "2a", 0.7379, 0, 0.3531], ["Pd", "2a", 0.8505, 0, 0.7787]], "relaxed_in": "r²SCAN", "starting_structure": "a calculated one from the Alexandria database"}, "ground_state": {"method": "r²SCAN", "program": "dft", "energy_above_hull_meV_per_atom": 29, "magnetic_order": "none"}, "notes_on_the_results": {"notes": ["The plasma frequency is 2.68 eV at 17° from [101], 2.38 along b and 2.29 at 10° from [10−1], with a root mean square of 2.46. On their own k-mesh, these sums have 0.62 states per eV and atom at the Fermi level.", "The resistivity times λ is 24.1 × 10⁻¹⁶ Ω m² at 20° from [101], 30.2 along b and 34.2 at 14° from [10−1], with a harmonic mean of 28.9."]}, "run_times": {"this_property": ["r²SCAN single point with band energies, 8 runs (12 atoms, 150 k-points): from 38 s (bands at 64 k-points) to 2.5 min (bands at 667 k-points) on 16 vCPUs (AMD EPYC), summing to 12 min.", "BoltzTraP2, band interpolation and Boltzmann transport, 4 runs (12 atoms, 7 bands): from 2 s (64 irreducible k-points) to 10 s (1,334 irreducible k-points) on 4 vCPUs (AMD EPYC), summing to 17 s.", "Together these used 3.2 vCPU-hours."]}}